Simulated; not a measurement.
{"formula": "Mo3Pt", "space_group": "Pm-3n", "property": "surface energy and work function", "of": {"face": "(1 1 0)", "termination": "half a plane of Mo, with Mo at 0.88 Å and Pt at 1.76 Å beneath it as cut"}, "method": {"name": "r²SCAN on a slab", "program": "dft", "known_error": "In our r²SCAN tests, work functions were 0.2 eV too low on average and up to 0.7 (37 faces of 16 crystals), and five elements' mean surface energies within 21% of measurement; compounds' are untested."}, "notes": ["The surface stress is rough: in our test on one face of a metal, it went from 0.8 to 1.9 N/m with the mesh and the thickness.", "The cut leaves half of one plane on each side, and a face that ends in a whole plane can have very different values.", "The cut breaks 39.8 Mo–Mo (2.49 to 3.05 Å) and 22.8 Mo–Pt (2.79 Å) bonds per nm², for the two new faces together.", "The slab is bare and stoichiometric. A learned potential (PET-OMat) chose its cut and starting positions, from which r²SCAN relaxed it. A reconstruction may have been missed, and no other thickness was tried.", "The values leave out spin–orbit coupling."], "caution": "The crystal's structure or ground state is in some doubt; see the notes after the results.", "values": {"surface_energy_J_per_m2": 2.98, "work_function_eV": 4.21, "tensile_surface_stress_averaged_over_directions_N_per_m": 0.3, "outer_atoms_move_out_from_slab_middle_A": {"Mo": -0.31}}, "structure": {"cell": {"a": 4.985}, "sites": [["Mo", "6c", 0.25, 0, 0.5], ["Pt", "2a", 0, 0, 0]], "relaxed_in": "r²SCAN", "starting_structure": "a calculated one from the Materials Project", "slab": {"atoms": 48, "thickness_A": 10.6, "surface_cell": {"a": 4.98, "b": 14.1, "gamma": 90.0}}}, "ground_state": {"method": "r²SCAN", "program": "dft", "energy_above_hull_meV_per_atom": 70, "magnetic_order": "none"}, "notes_on_the_results": {"notes": ["Another cut of this face gives 3.17 J/m², as the mean of its two sides.", "Another cut of this face gives 3.09 J/m².", "The remaining notes are on the crystal's structure and ground state.", "Learned potentials relaxed some other structures of this formula and put them higher, and DFT didn't calculate them, so one may still be lower."]}, "run_times": {"this_property": ["The learned potential PET-OMat, first guess at the structure, which DFT may not use (8 atoms): 12 s on 4 vCPUs (Intel Xeon).", "The learned potential PET-OMat, screening and relaxations of candidate slabs, 3 runs (at most 112 atoms): from 45 s (1 face) to 2.2 min (8 faces) on 16 vCPUs (Intel Xeon), summing to 3.7 min.", "r²SCAN relaxation in a fixed cell, 7 runs (cell with vacuum): from 2.7 min (32 atoms, 36 k-points, 7 steps) to 31 min (64 atoms, 18 k-points, 9 steps) on 16 vCPUs, summing to 73 min.", "r²SCAN single point, 10 runs: from 28 s (16 atoms, 832 k-points) to 8.3 min (64 atoms, 40 k-points, cell with vacuum) on 16 vCPUs (AMD EPYC), summing to 23 min.", "r²SCAN single point, 3 runs (8 atoms): from 14 s (1,573 k-points) to 47 s (1,672 k-points) on 4 vCPUs (AMD EPYC), summing to 1.7 min.", "Together these used 26 vCPU-hours.", "These runs were for 7 cuts of its faces together."]}}